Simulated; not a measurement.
{"material": "amorphous Zr₀.₆Al₀.₄O₁.₈ on GaN", "family": "amorphous insulators on GaN and silicon carbide", "design": {"channel": "GaN", "host": "Zr", "guest": "Al", "share": 0.4, "nitrogen": 0}, "what": "one cell of amorphous Zr₀.₆Al₀.₄O₁.₈", "formula": "Al16Zr24O72", "method": "Quenched from the melt with the learned potential PET-MAD, which also gave the vibrations, and relaxed with its cell in r²SCAN (our DFT code). The gap with vibrations is from one snapshot, so its difference from the gap at rest is noisy. A gap is at Γ. It passes over one filled level for every 20 anions, and up to as many empty ones that are spread over fewer than ten atoms. The optical permittivity is from r²SCAN in VASP.", "check_against_measurements": {"summary": "Barriers for holes were compared with 18 photoemission values from three groups, mostly of simple oxides on GaN. A change of insulator within one group's values was 0.63 eV off, against 1.03 eV for predicting no change, but among the metal oxides alone it was hardly better than predicting no change. Barriers for electrons failed the same check (1.6 eV off, no better than no change), and oxynitrides, the interface's own dipole and the other properties are unchecked.", "properties": {"barrier for holes": {"bar": "missed, with an error in a change of 0.63 eV, where 0.5 was allowed and predicting no change gives 1.03", "least_change_taken_as_resolved": "0.65 eV"}}, "failed": {"barrier for electrons": "an error in a change of 1.63 eV, against a bar of 0.50 and 1.60 for predicting no change"}}, "known_limit": "Against 12 measured cases on GaN and SiC, ten of this method's conduction edges were within about 0.8 eV, as often high as low. MgO's was about 3 eV too low, and that of an oxide of Al and Ti 1.5 eV too high. So a change in the barrier for electrons between insulators was no better than predicting none.", "caveats": ["By our own rule, a cell is partly crystallised if its cations' strongest Bragg peak is over half a perfect crystal's. Glassy ones have 0.15 to 0.4 of it, and some lie between.", "The hybrid's gaps of these glasses can miss those of real films by about 2 eV either way. Silica's is 9.9 eV against a measured 8.9 (Afanas'ev and Stesmans, 2000), and MgO's barriers on GaN are 2.3 eV for holes and 0.1 for electrons, against a measured 1.2 and 2.8 (Supardan and colleagues, 2019)."], "quench_ps": 13.8, "partly_crystallised": false, "density_g_cm3": 4.326, "optical_permittivity_zz": 3.694, "gap_ev": {"r2scan": 4.375, "hse06": 5.471, "dielectric_dependent_pbe0": 6.443, "dielectric_dependent_pbe0_with_vibrations": 6.153}, "cations": {"Al": {"anions_around": 4.5, "median_bond_angstrom": 1.796}, "Zr": {"anions_around": 6.292, "median_bond_angstrom": 2.116}}, "largest_force_left_ev_angstrom": 0.031, "structure_from_learned_potential": {"lattice_angstrom": [[11.35, 0.0, 0.0], [0.0, 11.35, 0.0], [0.0, 0.0, 11.35]], "sites_fractional": [["Zr", 0.5337, 0.9888, 0.0834], ["Al", 0.9704, 0.0846, 0.8861], ["O", 0.4426, 0.8574, 0.176], ["Zr", 0.0473, 0.5368, 0.8651], ["O", 0.4949, 0.0932, 0.2355], ["O", 0.8838, 0.0596, 0.0166], ["Zr", 0.7937, 0.685, 0.6796], ["Zr", 0.2117, 0.9832, 0.0604], ["Zr", 0.5648, 0.4707, 0.862], ["O", 0.452, 0.8379, 0.4216], ["Zr", 0.2681, 0.395, 0.6634], ["O", 0.9704, 0.2147, 0.807], ["O", 0.8529, 0.8194, 0.6045], ["O", 0.5628, 0.6373, 0.8056], ["O", 0.522, 0.6494, 0.2413], ["O", 0.3678, 0.2683, 0.5866], ["O", 0.6572, 0.982, 0.9228], ["O", 0.7157, 0.4054, 0.8707], ["O", 0.7821, 0.5625, 0.5555], ["Zr", 0.781, 0.8366, 0.246], ["O", 0.4505, 0.0496, 0.533], ["O", 0.8153, 0.2612, 0.1054], ["O", 0.6051, 0.7618, 0.6185], ["Zr", 0.6504, 0.1754, 0.2943], ["O", 0.206, 0.8181, 0.1442], ["Zr", 0.5804, 0.9283, 0.5222], ["O", 0.6614, 0.8376, 0.105], ["O", 0.542, 0.2165, 0.7575], ["O", 0.3712, 0.0543, 0.0073], ["O", 0.8834, 0.7949, 0.078], ["O", 0.4344, 0.4134, 0.978], ["Zr", 0.2875, 0.0951, 0.5494], ["Zr", 0.8337, 0.3991, 0.5331], ["Al", 0.8414, 0.3195, 0.8358], ["O", 0.1085, 0.4172, 0.7378], ["O", 0.1891, 0.4432, 0.267], ["Zr", 0.466, 0.6154, 0.642], ["Zr", 0.3983, 0.244, 0.2825], ["O", 0.4814, 0.8435, 0.9496], ["Al", 0.7366, 0.1541, 0.0196], ["Al", 0.9449, 0.6623, 0.1253], ["Zr", 0.5056, 0.7146, 0.073], ["O", 0.7337, 0.7782, 0.8351], ["O", 0.7294, 0.2521, 0.5554], ["O", 0.8812, 0.9678, 0.28], ["O", 0.9857, 0.2964, 0.5299], ["Al", 0.9473, 0.9281, 0.6571], ["O", 0.1249, 0.0761, 0.9134], ["O", 0.4842, 0.5983, 0.4639], ["Zr", 0.2275, 0.8295, 0.7569], ["Al", 0.845, 0.5376, 0.2941], ["O", 0.2024, 0.8526, 0.9284], ["O", 0.5701, 0.2977, 0.1838], ["O", 0.556, 0.4453, 0.657], ["Al", 0.1668, 0.076, 0.3102], ["Al", 0.1814, 0.375, 0.1255], ["O", 0.0645, 0.6422, 0.0344], ["Al", 0.5413, 0.7141, 0.3801], ["Zr", 0.3104, 0.8548, 0.3023], ["O", 0.6856, 0.0451, 0.4415], ["Al", 0.9166, 0.3761, 0.084], ["O", 0.2147, 0.9753, 0.4288], ["O", 0.3018, 0.2461, 0.84], ["O", 0.3944, 0.776, 0.7106], ["O", 0.0384, 0.3124, 0.1583], ["O", 0.3431, 0.6408, 0.0291], ["O", 0.9358, 0.4513, 0.3806], ["O", 0.3061, 0.5574, 0.5843], ["O", 0.9307, 0.633, 0.7842], ["O", 0.5319, 0.2503, 0.4096], ["Zr", 0.5639, 0.8326, 0.7936], ["Al", 0.8143, 0.1266, 0.4921], ["O", 0.6058, 0.9865, 0.7043], ["O", 0.5956, 0.5588, 0.0434], ["O", 0.9173, 0.9543, 0.8158], ["O", 0.9393, 0.4047, 0.9361], ["O", 0.2757, 0.0087, 0.719], ["Zr", 0.9238, 0.1215, 0.2051], ["O", 0.8855, 0.5158, 0.1428], ["Al", 0.6291, 0.1057, 0.8189], ["Al", 0.2105, 0.131, 0.7947], ["O", 0.7044, 0.4835, 0.3139], ["Al", 0.3107, 0.5212, 0.9272], ["O", 0.6705, 0.8016, 0.3805], ["Al", 0.0238, 0.2888, 0.6812], ["O", 0.762, 0.1803, 0.8635], ["O", 0.2562, 0.1976, 0.3809], ["O", 0.0414, 0.1618, 0.3437], ["O", 0.1932, 0.4089, 0.4895], ["Zr", 0.4058, 0.2355, 0.9772], ["O", 0.9106, 0.0561, 0.5828], ["O", 0.8845, 0.6873, 0.2738], ["Zr", 0.5478, 0.2799, 0.5967], ["O", 0.284, 0.0195, 0.2241], ["O", 0.0819, 0.0507, 0.1637], ["O", 0.8835, 0.383, 0.6997], ["O", 0.088, 0.8609, 0.6682], ["Zr", 0.8083, 0.887, 0.9486], ["O", 0.5727, 0.1637, 0.9839], ["O", 0.2622, 0.6883, 0.3456], ["Al", 0.2018, 0.7192, 0.0165], ["O", 0.7013, 0.0674, 0.1525], ["O", 0.1894, 0.4445, 0.9886], ["Zr", 0.5713, 0.4732, 0.2037], ["O", 0.418, 0.4293, 0.295], ["O", 0.1596, 0.2009, 0.6612], ["O", 0.2996, 0.2671, 0.1256], ["Zr", 0.0784, 0.3364, 0.3751], ["O", 0.2017, 0.6389, 0.8546], ["O", 0.3743, 0.492, 0.7837], ["Zr", 0.3045, 0.5319, 0.3976], ["O", 0.8225, 0.1988, 0.3472]]}, "structure_after_r2scan": {"lattice_angstrom": [[11.548, -0.019, -0.229], [-0.019, 11.221, -0.076], [-0.229, -0.076, 11.181]], "sites_fractional": [["Zr", 0.5417, 0.987, 0.0876], ["Al", 0.9814, 0.0884, 0.8857], ["O", 0.4283, 0.86, 0.1715], ["Zr", 0.0435, 0.5392, 0.8652], ["O", 0.5113, 0.0761, 0.248], ["O", 0.8939, 0.0594, 0.0128], ["Zr", 0.7942, 0.6836, 0.665], ["Zr", 0.2188, 0.9935, 0.0657], ["Zr", 0.564, 0.477, 0.8689], ["O", 0.4531, 0.8337, 0.4213], ["Zr", 0.2679, 0.3983, 0.6669], ["O", 0.9683, 0.2158, 0.8041], ["O", 0.8625, 0.8148, 0.5939], ["O", 0.5604, 0.6438, 0.8118], ["O", 0.5143, 0.6413, 0.2416], ["O", 0.369, 0.2735, 0.589], ["O", 0.6795, 0.9777, 0.9237], ["O", 0.7124, 0.4082, 0.8677], ["O", 0.778, 0.5576, 0.537], ["Zr", 0.7755, 0.8346, 0.2563], ["O", 0.4488, 0.0527, 0.5259], ["O", 0.8152, 0.2584, 0.1053], ["O", 0.6056, 0.7599, 0.6165], ["Zr", 0.6529, 0.187, 0.2894], ["O", 0.2, 0.8286, 0.1495], ["Zr", 0.5799, 0.9306, 0.5181], ["O", 0.6458, 0.8352, 0.1277], ["O", 0.5477, 0.2167, 0.7484], ["O", 0.3774, 0.0601, 0.0188], ["O", 0.8693, 0.7927, 0.08], ["O", 0.4361, 0.4212, 0.9984], ["Zr", 0.2907, 0.0986, 0.5541], ["Zr", 0.835, 0.3929, 0.5257], ["Al", 0.8373, 0.3221, 0.8307], ["O", 0.1114, 0.4227, 0.7404], ["O", 0.1804, 0.4482, 0.2673], ["Zr", 0.4654, 0.6186, 0.6421], ["Zr", 0.3924, 0.2141, 0.2821], ["O", 0.4895, 0.8519, 0.9487], ["Al", 0.7444, 0.1438, 0.0139], ["Al", 0.9369, 0.6612, 0.127], ["Zr", 0.4996, 0.72, 0.0756], ["O", 0.7416, 0.7773, 0.823], ["O", 0.728, 0.25, 0.5561], ["O", 0.8852, 0.9634, 0.2848], ["O", 0.9894, 0.3015, 0.5313], ["Al", 0.959, 0.9241, 0.6491], ["O", 0.1335, 0.088, 0.9181], ["O", 0.4829, 0.5919, 0.4641], ["Zr", 0.2341, 0.8278, 0.758], ["Al", 0.8279, 0.5258, 0.2834], ["O", 0.2072, 0.8608, 0.9312], ["O", 0.5395, 0.2798, 0.1658], ["O", 0.5521, 0.452, 0.6626], ["Al", 0.1648, 0.0792, 0.3148], ["Al", 0.1795, 0.3719, 0.1269], ["O", 0.0569, 0.6513, 0.0372], ["Al", 0.5394, 0.7074, 0.3823], ["Zr", 0.3086, 0.8556, 0.3069], ["O", 0.6855, 0.0426, 0.436], ["Al", 0.9164, 0.3719, 0.082], ["O", 0.2148, 0.9749, 0.4297], ["O", 0.3148, 0.2514, 0.8471], ["O", 0.3979, 0.7826, 0.7107], ["O", 0.0389, 0.3086, 0.1558], ["O", 0.336, 0.6479, 0.0356], ["O", 0.9258, 0.4437, 0.3705], ["O", 0.3072, 0.5616, 0.587], ["O", 0.9286, 0.6352, 0.7786], ["O", 0.533, 0.2515, 0.4041], ["Zr", 0.5716, 0.8323, 0.7951], ["Al", 0.8114, 0.1219, 0.4932], ["O", 0.6065, 0.9864, 0.7024], ["O", 0.593, 0.5667, 0.0422], ["O", 0.9379, 0.9521, 0.8111], ["O", 0.9384, 0.4052, 0.934], ["O", 0.2798, 0.0133, 0.7242], ["Zr", 0.9241, 0.1152, 0.2093], ["O", 0.8816, 0.5132, 0.1361], ["Al", 0.6303, 0.1062, 0.8162], ["Al", 0.2199, 0.1374, 0.8009], ["O", 0.6933, 0.4533, 0.286], ["Al", 0.3078, 0.5227, 0.9355], ["O", 0.667, 0.7957, 0.3873], ["Al", 0.0262, 0.2936, 0.685], ["O", 0.7632, 0.1812, 0.859], ["O", 0.2515, 0.2034, 0.3884], ["O", 0.0401, 0.1618, 0.3485], ["O", 0.1905, 0.4136, 0.4923], ["Zr", 0.4171, 0.2375, 0.9906], ["O", 0.9142, 0.054, 0.5806], ["O", 0.8686, 0.6794, 0.2749], ["Zr", 0.5472, 0.2866, 0.5924], ["O", 0.2932, 0.0409, 0.2356], ["O", 0.0856, 0.0482, 0.1686], ["O", 0.8843, 0.3888, 0.6982], ["O", 0.0984, 0.8591, 0.6597], ["Zr", 0.8286, 0.8848, 0.9346], ["O", 0.5773, 0.1522, 0.9732], ["O", 0.2673, 0.6886, 0.3462], ["Al", 0.1953, 0.7257, 0.0195], ["O", 0.7092, 0.0692, 0.1526], ["O", 0.1875, 0.4478, 0.9923], ["Zr", 0.544, 0.4629, 0.1888], ["O", 0.4068, 0.4181, 0.2927], ["O", 0.1636, 0.2078, 0.6677], ["O", 0.2937, 0.2627, 0.1266], ["Zr", 0.0749, 0.3397, 0.375], ["O", 0.1954, 0.6445, 0.8577], ["O", 0.3734, 0.4947, 0.7948], ["Zr", 0.3033, 0.5269, 0.3954], ["O", 0.8232, 0.1987, 0.3516]]}, "run_times": ["r²SCAN and HSE06 on the channel's crystal in our DFT code (4 atoms): 11 s on 16 vCPUs (Intel Xeon).", "melt, quench and vibrations of the glass with PET-MAD, 6 runs (112 atoms): 2,454 to 3,212 s each on 4 vCPUs (AMD EPYC).", "r²SCAN relaxation of the glass in our DFT code, 6 runs (112 atoms): 98 to 473 s each on 16 vCPUs (AMD EPYC, Intel Xeon).", "levels of the glass in our DFT code, once with HSE06 and twice with dielectric-dependent PBE0, 6 runs (112 atoms): 279 to 484 s each on 16 vCPUs (AMD EPYC, Intel Xeon).", "melt and quench of the insulator on the channel with PET-MAD, 10 runs (289 atoms): 643 to 2,499 s each on 16 vCPUs (AMD EPYC, Intel Xeon).", "r²SCAN relaxation of the stack in our DFT code, 10 runs (379 atoms): 356 to 819 s each on 16 vCPUs (AMD EPYC, Intel Xeon)."]}